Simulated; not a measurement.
{"formula": "Mo2N", "space_group": "Pmmn", "property": "optical response and colour of a metal", "method": {"name": "r²SCAN", "program": "dft", "known_error": "In our tests on 21 metals, its reflectance near 633 nm missed the measured one by 4 percentage points in the median, but by 19 to 28 in copper, TiN and AuAl₂, and in an earlier test by 38 in VN."}, "notes": ["The spectrum is that of independent particles, without local fields or spin–orbit coupling. The free electrons' damping isn't calculated, but taken as 0.1 eV. The transitions between bands are smeared by 0.1 eV, and their lifetimes, which would smooth peaks and dips, are left out.", "A reflectance is a flat surface's at normal incidence, and the colour is that of its mirror reflection in daylight. They and ε are means over polarisations. The film is free-standing and has that mean ε, and the sunlight is AM1.5G. The sphere is far smaller than the wavelength, and a value for a range is a mean over photon energy.", "The lowest plasmon is taken as the first energy at which ε₁ rises through zero with an ε₂ under 2, or under 5 if that zero is sharp. The strongest peak of energy loss can lie far higher. Over 8 eV ε₁ often grazes zero, so the plasmon can be many eV wide, and another zero could have counted. Its energy hasn't been tested against measurement."], "values": {"unscreened_plasma_energy_of_free_electrons_eV": 4.35, "least_unscreened_plasma_energy_over_polarisations_eV": 2.96, "polarisation_of_plasmon_and_onset": "along a", "lowest_plasmon_eV": 12.27, "interband_onset_eV": null, "reflectance_percent": {"450 nm": 57, "550 nm": 55, "633 nm": 54, "650 nm": 55}, "permittivity_at_633_nm": {"ε1": 13, "ε2": 27}, "interband_ε2": {"0.5 eV": 17, "0.75 eV": 28, "1 eV": 27, "1.25 eV": 25, "1.5 eV": 27, "2 eV": 26, "3 eV": 25, "5 eV": 15}, "colour_CIELAB": {"L*": 79, "a*": 0, "b*": -2, "C*": 2}, "sunlight_absorbed_by_an_opaque_piece_percent": 43, "daylight_through_a_10_nm_film_percent": 15, "width_of_hyperbolic_range_eV": 0.19, "absorption_of_a_small_sphere_in_water_um2_per_um3": {"400 to 700 nm": 7.7, "700 to 1350 nm": 3.4}, "mean_interband_ε2_from_800_to_2500_nm": 25}, "structure": {"origin_choice": 2, "cell": {"a": 2.882, "b": 4.187, "c": 5.944}, "sites": [["Mo", "2a", 0.25, 0.25, 0.1166], ["Mo", "2a", 0.25, 0.25, 0.6646], ["N", "2b", 0.25, 0.75, 0.6208]], "relaxed_in": "r²SCAN", "starting_structure": "a calculated one from the Open Quantum Materials Database"}, "ground_state": {"method": "r²SCAN", "program": "dft", "energy_above_hull_meV_per_atom": 2, "magnetic_order": "none"}, "notes_on_the_results": {"notes": ["The free electrons' plasma energy is 4.35 eV (6.0 along a, 3.5 along b and 3.0 along c). The plasmon is given for light polarised along a, where the crystal conducts best. That polarisation's ε₁ first rises through zero at 1.01 eV, but with an ε₂ of 27 that is too damped to count as a plasmon. The lowest zero that is sharp, or has little loss, is the plasmon at 12.27 eV.", "Up to 8 eV, the mean ε₂ of the transitions between bands has local peaks of 32 at 1.7 eV and 30 at 2.6 eV. For light polarised along a, the ε₂ of the transitions between bands is already over 1 at 0.3 eV, the lowest energy that is looked at, so no onset is given. A clear window, in which it stays under 1 just above the plasmon, is looked for only where the plasmon lies under 5 eV.", "At 633 nm, depending on the polarisation, it reflects 53% along a, 53% along b and 55% along c, a contrast of 2 points.", "The absorption of a small sphere of it in water has no strong, clear peak between 0.5 and 5 eV, but rises to 36 μm² per μm³ by 5 eV. The sphere's plasmon needs ε₁ near −3.5 and a small ε₂.", "From 0.53 eV to 0.72 eV the crystal is hyperbolic: ε₁ is negative for one polarisation and positive for another, and in both larger in size than ε₂. The loss matters least at 0.60 eV, where ε is −66 + 35i along a, 24 + 27i along b and 30 + 23i along c. Its lower end is set by the positive ε₁, and just beyond it ε is 21 + 21i along c. Its upper end is set by the positive ε₁, and just beyond it ε is 32 + 32i along c."]}, "run_times": {"this_property": ["r²SCAN single point with independent-particle optics (6 atoms, 864 k-points, 44 empty bands): 18 min on 4 vCPUs (AMD EPYC)."]}}